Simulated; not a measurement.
{"formula": "Sb2AsP", "space_group": "R3m", "property": "relaxed structure and formation energy", "method": {"name": "r²SCAN+rVV10", "program": "dft", "known_error": "On layered crystals in our tests, it missed measured formation enthalpies by 0.08 eV per atom and volumes by 1.9% on average. Its competing phases and elements may have used any of our builds. Put on one zero, their energies agreed within 0.13 meV per atom in nine of ten, but about one magnetic run in fifty ended in another state."}, "notes": ["The values with spin–orbit coupling rest on a further run, with no atom moved. All the others leave it out.", "The hull is built from a list of measured and predicted phases of these elements, in the same method. Most of those were relaxed by a learned potential and then loosely by DFT, which in a few left the potential's cell as it was.", "The states at the Fermi level are averaged over about 0.1 eV.", "A label such as Sb1 counts that element's sites, in the structure's order.", "Our list of phases has no other structure of this formula, so none was compared."], "values": {"formation_energy_eV_per_atom": 0.067, "energy_above_hull_meV_per_atom": 73, "cohesive_energy_eV_per_atom": 2.98, "band_gap_eV": 0.0, "states_at_fermi_level_per_eV_per_atom": 0.07, "unenhanced_sommerfeld_coefficient_mJ_per_K2_per_mol_of_atoms": 0.17, "density_g_per_cm3": 5.82, "volume_Å3_per_atom": 24.93, "magnetic_order": "none", "formation_energy_with_spin_orbit_eV_per_atom": 0.07, "band_gap_with_spin_orbit_eV": 0.0, "states_at_fermi_level_with_spin_orbit_per_eV_per_atom": 0.07, "dimensions_of_bonding": 2, "is_polar": true, "nearest_neighbours_Å": {"Sb–P": 2.64, "Sb–As": 2.7}, "neighbours": {"Sb1": "3 P at 2.64 Å [SbP₃ trigonal pyramid]", "Sb2": "3 As at 2.70 Å [SbAs₃ trigonal pyramid]", "As": "3 Sb at 2.70 Å", "P": "3 Sb at 2.64 Å"}, "shortest_distances_of_other_pairs_Å": {"Sb–Sb": 3.41}, "lowest_mixture_of_other_formulas": [{"formula": "SbAs", "space_group": "R3m", "share_of_atoms": 0.5, "formation_energy_eV_per_atom": -0.011, "structure_is_from": "the Materials Project"}, {"formula": "P", "share_of_atoms": 0.25}, {"formula": "Sb", "share_of_atoms": 0.25}], "energy_above_that_mixture_meV_per_atom": 73}, "structure": {"cell": {"a": 3.987, "c": 21.731}, "sites": [["Sb", "3a", 0, 0, 0], ["Sb", "3a", 0, 0, 0.2174], ["As", "3a", 0, 0, 0.4861], ["P", "3a", 0, 0, 0.7258]], "relaxed_in": "r²SCAN+rVV10", "before_relaxation": {"source": "a calculated one from the Alexandria database", "space_group": "R3m", "cell": {"a": 4.026, "c": 22.031}, "sites": [["Sb", "3a", 0, 0, 0], ["Sb", "3a", 0, 0, 0.2147], ["As", "3a", 0, 0, 0.4833], ["P", "3a", 0, 0, 0.7253]]}}, "notes_on_the_results": {"notes": ["DFT reaches this structure both by itself and after a learned potential has taken the relaxation's first steps. No distortion of lower symmetry was looked for, except any that an order of spins or orbitals brings, so the crystal may be unstable against one.", "Through its 3 P, Sb1 shares corners with 6 Sb (Sb–P–Sb 98°). Through its 3 As, Sb2 shares corners with 6 Sb (Sb–As–Sb 95°).", "The strongest bonds, judged by their lengths, form layers, and the shortest contact between those is As–P at 3.07 Å.", "The formation energy is relative to rhombohedral Sb, grey As and black P (measured enthalpies usually start from red P or else from white P, which lies higher).", "No moments survive from a start with parallel spins.", "It has no gap, as the valence and conduction bands overlap, by at least 0.42 eV.", "With spin–orbit coupling it has no gap, as the valence and conduction bands overlap by at least 0.44 eV. Without it there is none, as they overlap by at least 0.42 eV. The two overlaps come from different k-points, so a change in them needn't all be the coupling's."]}, "run_times": {"relaxation_and_ground_state": ["The learned potential PET-MAD, first guess at the structure, which DFT may not use (4 atoms): 10 s on 4 vCPUs (Intel Xeon).", "r²SCAN+rVV10 single point, 4 runs (4 atoms): from 9 s (392 k-points, light settings) to 15 s (392 k-points, spin-polarised, light settings) on 4 vCPUs (Intel Xeon), summing to 45 s.", "r²SCAN+rVV10 relaxation, 5 runs (4 atoms): from 10 s (108 k-points, 5 steps) to 34 s (432 k-points, 10 steps) on 4 vCPUs (Intel Xeon), summing to 98 s.", "r²SCAN+rVV10 relaxation (4 atoms, 2,646 k-points, 6 steps): 11 s on 16 vCPUs (AMD EPYC).", "r²SCAN+rVV10 single point with band energies, 3 runs (4 atoms, 500 k-points): from 8 s (bands at 27 k-points) to 20 s (bands at 276 k-points) on 4 vCPUs (Intel Xeon), summing to 36 s.", "r²SCAN+rVV10 single point with band energies (4 atoms, 500 k-points, bands at 838 k-points): 15 s on 16 vCPUs (Intel Xeon).", "r²SCAN+rVV10 single point with density of states (4 atoms, 1,728 k-points): 13 s on 16 vCPUs (Intel Xeon).", "r²SCAN+rVV10+SOC single point with density of states (4 atoms, 1,728 k-points): 36 s on 16 vCPUs (Intel Xeon).", "r²SCAN+rVV10+SOC single point with band energies (4 atoms, 1,728 k-points, bands at 11 k-points): 16 s on 16 vCPUs (AMD EPYC).", "Together these used 37 vCPU-minutes."]}}